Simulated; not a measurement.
{"formula": "CrHfTe4", "space_group": "P2/m", "property": "band gap", "method": {"name": "HSE06, without phonons or spin–orbit coupling", "program": "dft", "known_error": "In our tests HSE06 left no gap in two magnets that are measured to have one of about 1 eV or more."}, "notes": ["The calculation keeps the crystal's symmetry, so it could miss a gap that needs orbitals or charges to order, or atoms to pair.", "The remaining notes are on the crystal's structure and ground state.", "r²SCAN+rVV10 can give a metal moments that are too large, or that the real one lacks, and can choose the wrong order."], "caution": "The crystal's structure or ground state is in some doubt; see the notes after the results.", "values": {"band_gap_eV": 0.0}, "structure": {"cell": {"a": 6.657, "b": 3.909, "c": 6.564, "beta": 90.5}, "sites": [["Cr", "1a", 0, 0, 0], ["Hf", "1e", 0.5, 0.5, 0], ["Te", "2m", 0.3222, 0, 0.7358], ["Te", "2n", 0.1532, 0.5, 0.2487]], "relaxed_in": "r²SCAN+rVV10", "starting_structure": "a calculated one, made by putting other elements into a structure from the Materials Project or the Crystallography Open Database and relaxing it with the learned potential PET-OMat"}, "ground_state": {"method": "r²SCAN+rVV10", "program": "dft", "energy_above_hull_meV_per_atom": 31, "band_gap_eV": 0.0, "band_gap_with_spin_orbit_eV": 0.0, "magnetic_order": "ferromagnetic", "kind_of_order_is_decided_in_this_method": false}, "notes_on_the_results": {"notes": ["Neither spin has a gap at the Fermi level in HSE06.", "The remaining notes are on the crystal's structure and ground state.", "The magnetic order is undecided, since the lowest states are too close to rank with confidence."]}, "run_times": {"this_property": ["HSE06 single point with band energies, 2 runs (6 atoms, 105 k-points, bands at 9 k-points, spin-polarised): 4.2 to 10 min each on 16 vCPUs.", "PBEsol+U single point, 6 runs (6 atoms, 18 k-points, spin-polarised): 6 to 13 s each on 4 vCPUs, summing to 53 s.", "PBEsol+U search for the lowest filling of the orbitals (6 atoms, 18 k-points, spin-polarised, light settings): 46 s on 4 vCPUs (Intel Xeon 6975P-C).", "Together these used 3.9 vCPU-hours."]}}